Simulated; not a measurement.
{"formula": "LiAcPuO5", "space_group": "C2/c", "property": "band gap", "method": {"name": "HSE06, without phonons or spin–orbit coupling", "program": "dft", "known_error": "We have no test on such magnets, and in our tests on four magnetic dioxides of actinides HSE06 missed the measured gap by 0.3 eV on average."}, "notes": ["Whether the gap is direct is judged in the zone of the magnetic cell, which is twice as large as the crystal's primitive cell and folds its bands.", "Spin–orbit coupling, which is left out, splits a partly filled f shell, and may change this gap markedly.", "The remaining notes are on the crystal's structure and ground state.", "A partly filled 5f shell has several states in r²SCAN, and a calculation can end in one that is up to 0.1 eV per atom above the lowest, with another gap and another ranking of the magnetic orders.", "r²SCAN puts the filled 5f levels of plutonium too high and the empty ones too low, so the real gap may be much wider than r²SCAN's, as it was by 1.5 to 2 eV in our tests of three dioxides.", "r²SCAN can choose the wrong magnetic order, or give one to a crystal that really has none."], "caution": "The crystal's structure or ground state is in some doubt; see the notes after the results.", "values": {"band_gap_eV": 2.72, "gap_type": "direct", "least_direct_gap_eV": 2.72, "band_gap_with_spin_orbit_eV": null}, "structure": {"cell": {"a": 7.065, "b": 9.708, "c": 8.093, "beta": 116.72}, "sites": [["Li", "4e", 0, 0.0589, 0.25], ["Ac", "4e", 0, 0.4262, 0.25], ["Pu", "4c", 0.25, 0.25, 0], ["O", "4e", 0, 0.6782, 0.25], ["O", "8f", 0.048, 0.2054, 0.0944], ["O", "8f", 0.2383, 0.4524, 0.086]], "relaxed_in": "r²SCAN", "starting_structure": "a calculated one from the Alexandria database"}, "ground_state": {"method": "r²SCAN", "program": "dft", "energy_above_hull_meV_per_atom": 34, "band_gap_eV": 0.99, "band_gap_with_spin_orbit_eV": 0.67, "magnetic_order": "antiferromagnetic", "kind_of_order_is_decided_in_this_method": false}, "notes_on_the_results": {"notes": ["HSE06 with spin–orbit coupling isn't set up here for magnets. The change that the coupling makes in r²SCAN would leave a gap of 2.40 eV, but what it does to this partly filled shell there needn't hold in HSE06.", "The remaining notes are on the crystal's structure and ground state.", "The ground state's moments on plutonium are the spins alone, without the orbital moments that spin–orbit coupling brings. The real moments on plutonium, and their order, may be quite different, or they may vanish.", "The magnetic order is undecided, since the lowest states are too close to rank with confidence.", "The gap depends on the order: in r²SCAN and on the same k-points, another state, with a net moment of 2.0 μB per formula unit, has a gap that is 0.08 eV narrower.", "The ground state's band edges weren't searched for again with spin–orbit coupling, so its gap with that may be too wide."]}, "run_times": {"this_property": ["HSE06 single point with band energies, 2 runs (32 atoms, 8 k-points, bands at 3 k-points, spin-polarised): 8.4 to 10 min each on 32 vCPUs (Intel Xeon).", "PBEsol+U single point, 2 runs (32 atoms, 6 k-points, spin-polarised): 30 to 61 s each on 4 vCPUs (Intel Xeon).", "PBEsol+U search for the lowest filling of the orbitals (32 atoms, 6 k-points, spin-polarised, light settings): 10 min on 4 vCPUs (Intel Xeon).", "Together these used 11 vCPU-hours."]}}